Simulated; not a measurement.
{"formula": "K3Ce3PuSe8", "space_group": "R-3m", "property": "relaxed structure and formation energy", "method": {"name": "r²SCAN+rVV10", "program": "dft", "known_error": "On compounds of Pa to Cm in our tests, with or without rVV10, it missed over 50 measured formation enthalpies by 0.07 to 0.08 eV per atom and 147 volumes by 2.2% on average."}, "notes": ["A learned potential took the relaxation's first steps, and DFT finished it. No distortion of lower symmetry was looked for, except any that an order of spins or orbitals brings, so the crystal may be unstable against one.", "The values with spin–orbit coupling rest on a further run, with no atom moved and the spins started along c. All the others leave it out. With Pa to Cm we haven't tested the coupling's effect on the formation energy against measurement, and it can differ much between functionals and between programs.", "The hull is built from a list of measured and predicted phases of these elements, in the same method. Most of those were relaxed by a learned potential and then loosely by DFT, which in a few left the potential's cell as it was.", "In our tests the cohesive energies of Th to Cm missed by up to 1 eV per atom.", "The density takes Pu's mass number as 244.", "The states at the Fermi level are averaged over about 0.1 eV.", "A label such as Se1 counts that element's sites, in the structure's order.", "The formation energy is relative to bcc K, fcc Ce, distorted δ-Pu (not its usual form, antiferromagnetic in r²SCAN+rVV10, unlike the real metal) and trigonal Se.", "Our list of phases has no other structure of this formula, so none was compared.", "r²SCAN leaves the 4f electron of trivalent Ce at the Fermi level, which can make an insulator a metal. A partly filled 4f shell has several states in r²SCAN, and a calculation can end in one that is up to 0.1 eV per atom above the lowest.", "A partly filled 5f shell has several states in r²SCAN, and a calculation can end in one that is up to 0.1 eV per atom above the lowest, with another gap and another ranking of the magnetic orders.", "The moments on plutonium are the spins alone, without the orbital moment, which opposes the spin and is usually as large or larger. The real moments on plutonium, and their order, may be quite different, or they may vanish. With five 5f electrons plutonium's real moment is about 1 μB at most, and with six it is zero, so a larger spin here doesn't mean a larger real moment.", "Plutonium has no stable isotope, so this crystal is radioactive.", "r²SCAN+rVV10 can give a metal moments that are too large, or that the real one lacks, and can choose the wrong order.", "The moment on Ce is the spin alone, without the orbital moment, which opposes the spin and is usually larger."], "caution": "Some of these results are doubtful; see the notes after them.", "structure": {"cell": {"a": 8.597, "c": 22.729}, "sites": [["K", "9d", 0.5, 0, 0.5], ["Ce", "9e", 0.5, 0, 0], ["Pu", "3a", 0, 0, 0], ["Se", "6c", 0, 0, 0.2624], ["Se", "18h", 0.1644, 0.8356, 0.0684]], "relaxed_in": "r²SCAN+rVV10", "before_relaxation": {"source": "a calculated one from the Alexandria database", "space_group": "R-3m", "cell": {"a": 8.638, "c": 23.165}, "sites": [["K", "9d", 0.5, 0, 0.5], ["Ce", "9e", 0.5, 0, 0], ["Pu", "3a", 0, 0, 0], ["Se", "6c", 0, 0, 0.2638], ["Se", "18h", 0.1664, 0.8336, 0.0668]]}}, "values": {"formation_energy_eV_per_atom": -1.929, "energy_above_hull_meV_per_atom": 25, "cohesive_energy_eV_per_atom": 4.67, "band_gap_eV": 0.0, "states_at_fermi_level_per_eV_per_atom": 1.07, "unenhanced_sommerfeld_coefficient_mJ_per_K2_per_mol_of_atoms": 2.53, "density_g_per_cm3": 4.84, "volume_Å3_per_atom": 32.33, "magnetic_order": "ferromagnetic", "kind_of_order_is_decided_in_this_method": true, "net_moment_μB_per_formula_unit": 7.0, "formation_energy_with_spin_orbit_eV_per_atom": -1.929, "band_gap_with_spin_orbit_eV": 0.0, "states_at_fermi_level_with_spin_orbit_per_eV_per_atom": 1.09, "dimensions_of_bonding": 3, "is_polar": false, "nearest_neighbours_Å": {"Pu–Se": 2.9, "Ce–Se": 2.94, "K–Se": 3.3}, "neighbours": {"K": "6 Se (2 at 3.30 and 4 at 3.33 Å) [KSe₆ octahedron, angles 79 to 101°]", "Ce": "6 Se (4 at 2.94 and 2 at 2.96 Å) [CeSe₆ octahedron, angles 85 to 95°]", "Pu": "6 Se at 2.90 Å [PuSe₆ octahedron, angles 86 to 94°]", "Se1": "3 Ce at 2.96 Å and 3 K at 3.30 Å", "Se2": "1 Pu at 2.90 Å, 2 Ce at 2.94 Å and 2 K at 3.33 Å"}, "lowest_mixture_of_other_formulas": [{"formula": "KCeSe2", "space_group": "R-3m", "share_of_atoms": 0.8, "formation_energy_eV_per_atom": -2.028, "structure_is_by_analogy": true}, {"formula": "PuSe2", "space_group": "P2_1/c", "share_of_atoms": 0.2, "formation_energy_eV_per_atom": -1.658, "structure_is_by_analogy": true}], "energy_above_that_mixture_meV_per_atom": 25}, "notes_on_the_results": {"notes": ["Through its 6 Se, Ce shares edges with 4 Ce and 2 Pu. Through its 6 Se, Pu shares edges with 6 Ce. That count leaves out K.", "Any gap is under 0.05 eV. Its Fermi level lies less than 0.1 eV below a gap of about 0.4 eV, with 1 hole between them for every 15 atoms. r²SCAN puts the filled 5f levels of plutonium too high and the empty ones too low, which can close a gap, and then makes its magnetic order unreliable."]}, "run_times": {"relaxation_and_ground_state": ["The learned potential PET-OMat, first guess at the structure, which DFT may not use (15 atoms): 11 s on 4 vCPUs (Intel Xeon).", "r²SCAN+rVV10 single point, 2 runs (15 atoms, spin-polarised): 3.0 min (3×3×3 k-mesh, light settings) and 4.8 min (25 k-points) on 4 vCPUs (Intel Xeon).", "r²SCAN+rVV10 single point, 15 runs (spin-polarised): from 48 s (15 atoms, 4×4×4 k-mesh, light settings) to 28 min (30 atoms, 32 k-points, light settings) on 16 vCPUs, summing to 94 min.", "r²SCAN+rVV10 single point (30 atoms, 108 k-points, spin-polarised): 2.2 h on 32 vCPUs (Intel Xeon).", "r²SCAN+rVV10 relaxation, 2 runs (15 atoms, spin-polarised): 5.8 min (108 k-points, 6 steps) and 12 min (192 k-points, 4 steps) on 16 vCPUs (Intel Xeon).", "r²SCAN+rVV10 relaxation, 4 runs (spin-polarised): from 33 min (15 atoms, 108 k-points, 4 steps) to 1.9 h (30 atoms, 42 k-points, 5 steps) on 32 vCPUs (Intel Xeon), summing to 4.2 h.", "r²SCAN+rVV10 relaxation, with its SCF unconverged, 4 runs (spin-polarised): from 7.6 min (15 atoms, 96 k-points, 1 step) to 22 min (30 atoms, 42 k-points) on 16 vCPUs, summing to 49 min.", "r²SCAN+rVV10 single point, with its SCF unconverged (30 atoms, 108 k-points, spin-polarised): 28 min on 16 vCPUs (Intel Xeon).", "r²SCAN+rVV10 single point with band energies, 3 runs (15 atoms, 192 k-points, spin-polarised): from 7.7 min (bands at 48 k-points) to 11 min (bands at 15 k-points) on 16 vCPUs (Intel Xeon), summing to 27 min.", "r²SCAN+rVV10 single point with density of states (15 atoms, 48 k-points, 384-point k-mesh for the density of states, spin-polarised): 13 min on 16 vCPUs (Intel Xeon).", "r²SCAN+rVV10+SOC single point with density of states, with its SCF unconverged (15 atoms, 48 k-points, 384-point k-mesh for the density of states): 29 min on 16 vCPUs (Intel Xeon).", "r²SCAN+rVV10+SOC single point with density of states (15 atoms, 48 k-points, 384-point k-mesh for the density of states): 3.0 h on 32 vCPUs (Intel Xeon).", "Together these used 369 vCPU-hours."]}}